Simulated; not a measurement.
{"formula": "CuSb(PO4)2", "space_group": "P2_1/m", "property": "dielectric response", "method": {"name": "PBEsol+U (U = 7 eV on Cu) perturbation theory, at 0 K", "program": "dft", "known_error": "In our tests of PBEsol on magnetic insulators, nearly all with a U, the electronic permittivity was typically 17% above the measured one (17 crystals, whose mean errors ran from 5 to 40%), and the static one typically 15% off, mostly too high, and at worst by about 43% (19, many measured at room temperature)."}, "notes": ["The values leave out spin–orbit coupling.", "The remaining notes are on the crystal's structure and ground state.", "r²SCAN binds monovalent Cu in oxides too weakly against divalent Cu and the metal, by about 0.1 eV for each Cu atom in our test against measurement. So it makes Cu₂O unstable against CuO and Cu, though the real one is stable.", "r²SCAN can choose the wrong magnetic order, or give one to a crystal that really has none."], "caution": "The crystal's structure or ground state is in some doubt; see the notes after the results.", "values": {"static_permittivity": null, "electronic_permittivity": null, "ionic_permittivity": null, "refractive_index": null, "principal_refractive_indices": null, "birefringence": null, "reflectance_below_the_gap": null, "electronic_polarisability_Å3_per_formula_unit": null, "static_permittivity_tensor": null, "electronic_permittivity_tensor": null, "born_charges_e": null, "infrared_active_frequencies_cm-1": null, "permittivity_that_each_adds": null, "other_optical_frequencies_cm-1": null, "highest_polar_longitudinal_frequency_cm-1": null}, "structure": {"cell": {"a": 4.844, "b": 6.211, "c": 9.862, "beta": 95.55}, "sites": [["Cu", "2e", 0.1328, 0.25, 0.2084], ["Sb", "2e", 0.4215, 0.25, 0.7051], ["P", "2e", 0.645, 0.25, 0.4067], ["P", "2e", 0.898, 0.25, 0.9026], ["O", "2e", 0.2037, 0.25, 0.8751], ["O", "2e", 0.3304, 0.25, 0.3822], ["O", "2e", 0.7238, 0.25, 0.562], ["O", "2e", 0.8744, 0.25, 0.0534], ["O", "4f", 0.2244, 0.5538, 0.661], ["O", "4f", 0.2698, 0.5601, 0.1729]], "relaxed_in": "r²SCAN", "starting_structure": "a calculated one from the Alexandria database"}, "ground_state": {"method": "r²SCAN", "program": "dft", "energy_above_hull_meV_per_atom": 105, "magnetic_order": "antiferromagnetic"}, "notes_on_the_results": {"notes": ["No permittivity is given. In r²SCAN the gap is under 0.3 eV, so the crystal was relaxed again in PBEsol+U, with a U of 7 eV on Cu. These results are for that crystal, and the structure that is given is the one from which it began. The new cell is 1.3% larger. In PBEsol+U the crystal has no gap, so it screens a steady field completely.", "The remaining notes are on the crystal's structure and ground state.", "In its magnetic order, a distortion strains the crystal by up to 0.2% and shifts atoms by up to 0.04 Å, which is averaged out in the structure that is given.", "The ground state's band edges weren't searched for again with spin–orbit coupling, so its gap with that may be too wide.", "Without a U, the gap in r²SCAN of a compound with moments on an open d shell can be several times too narrow."]}, "run_times": {"this_property": ["PBEsol+U single point, 3 runs (48 atoms, spin-polarised): from 14 s (18 k-points) to 95 s (150 k-points) on 16 vCPUs (Intel Xeon), summing to 2.1 min.", "PBEsol+U search for the lowest filling of the orbitals (48 atoms, 6 k-points, spin-polarised, light settings): 3.2 min on 4 vCPUs (Intel Xeon).", "PBEsol+U relaxation, 2 runs (48 atoms, spin-polarised): 54 s (36 k-points, 7 steps) and 2.2 min (64 k-points, 3 steps) on 16 vCPUs (Intel Xeon).", "PBEsol+U single point with band energies (48 atoms, 150 k-points, bands at 245 k-points, spin-polarised): 3.6 min on 16 vCPUs (Intel Xeon).", "Together these used 2.6 vCPU-hours."]}}